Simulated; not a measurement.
{"step": "Zn(C2H5)* + RhCl3* → Zn(C2H5)Cl* + RhCl2*", "face": "Rh(111)", "about": "Part of a network of reactions for the thermal atomic layer deposition of Rh on itself. The slab was cut from the crystal at rev-vdW-DF2's lattice (a = 3.811 Å), and is 6.6 Å thick, with its lowest 50% of atoms held. In rev-vdW-DF2's tests of this slab with Cl, CO and an adatom, a finer k-mesh than the energies' moved an energy of adsorption by up to 0.01 eV (0.6%), a wider cell (where the site was the same) by 0.04 eV (2.1%), and more held layers by 0.06 eV (3.0%), where the percentages are of those energies' mean size. The clean slab has no moment in rev-vdW-DF2, but r²SCAN+rVV10 has a magnetic state that is 3 meV an atom lower, which isn't used.", "method": "Plane-wave PAW DFT in our DFT code. rev-vdW-DF2 made the structures and vibrations, from starts that learned potentials proposed, and r²SCAN+rVV10, optB88-vdW and RPBE are single points on those structures. optB88-vdW is close kin to rev-vdW-DF2, so their agreement shows little, and RPBE has no dispersion, so it binds large fragments too weakly. A star marks what is adsorbed. Each fragment is alone in its cell on a clean face, where a film that grows is crowded and rough. Energies are electronic, with no zero-point energy unless they say so. The slab is Rh64, with its lowest 32 atoms held, in a cell of 1.01 nm² by 25 Å, with a dipole correction. Its k-mesh is 2×2 shifted for structures and 3×3 shifted for energies, which are extrapolated from a Gaussian smearing of 0.2 eV. Each energy had a search for lower electronic states. rev-vdW-DF2's also tested for a magnet, and the other methods have spin only where it found one. Wavenumbers are with the slab held still, so by the reduced mass the stretch of a bond to one of its atoms is too low, by up to about half where that atom is much the lighter. Reactants and products are each at their lowest found, and apart, from runs that aren't among those timed here. For a metal complex that any cycle doses, a whole silane, H2, O2, O3 and N2O, that is only among the forms in which it lands from the gas. Atoms count as bonded within 1.22 times the sum of their covalent radii plus 0.1 Å, and hollows of different stacking aren't told apart.", "search": "The learned potential PET-MAD began 36 scans and 80 guesses with the bonds half made, and refined the lowest, which it also tried at 24 other places. Another learned potential climbed from 32 copies of the lowest tops. DFT tried 2 of the lowest paths, and a lower one may exist. Moves between sites and conformers are taken to be faster than the step. One calculator jumped between all these structures, which is the likely cause of any warning on its trajectory's energy.", "known_errors": ["Against 15 barriers of small molecules on Ru, Rh, Ir and NiAl, derived from measurements (three are those of functionals that match molecular beams, one of them RPBE), the mean absolute error was 0.41 eV (46% of the mean size) in rev-vdW-DF2, 0.50 (55%) in r²SCAN+rVV10, 0.35 (39%) in optB88-vdW and 0.16 (18%) in RPBE. On average rev-vdW-DF2 put the 7 from the gas 0.56 eV (77%) too low, the 5 splittings on the surface 0.29 eV (31%) too low and the 3 recombinations 0.28 eV (22%) too high. In rev-vdW-DF2, 29 differences between them of over 0.2 eV (0.87 on average) were 58% off, and 86% had the right sign. So rev-vdW-DF2 missed our pass mark (0.2 eV and 25%, with differences under 50% off and 85% right in sign). RPBE met it. Trends between faces are barely tested. No measured case had a halogen, a precursor or a large ligand, or was on Mo or a silicide.", "In all 26 whole reactions that were checked against tabulated enthalpies (of metal halides, carbonyls and RuO₄), all four methods put the way from the gaseous precursor to the film too far uphill, by a mean 1.6 to 1.9 eV a molecule (47% to 57% of the mean size). Their spread doesn't show this error, and how it's shared among the steps is unknown.", "A random 162 steps were searched again on PET-MAD alone, about three times as hard and from another seed. In rev-vdW-DF2 its top was over 0.1 eV lower (about 14% of a typical barrier) in 24, and that much higher in 11. Only 10 of the lower ones were converged saddles that lead to the products, and those were at most 0.5 eV lower.", "As a test of the program alone, VASP made r²SCAN+rVV10 single points on the same structures for 1099 steps of smaller fragments without spin. Its barriers differed from our DFT code's by a mean 0.004 eV (0.6% of their mean size), and by at most 0.03."], "outcome": "On the lowest proposed path DFT couldn't converge this step's saddle, so the barrier is only an estimate, which may be too high or too low. The top is no stationary point: DFT relaxed it with its reacting coordinates held where PET-MAD's path was highest, and with springs on any other bond within the adsorbate that was about to part. ", "in_rev-vdW-DF2": {"apart": {"Zn(C2H5)*": "Zn to 3 Rh", "RhCl3*": "Rh to 3 Rh; Cl to 1 Rh (×3)", "RhCl2*": "Rh to 3 Rh; Cl to 2 Rh; Cl to 1 Rh"}, "at_the_top": {"bonds_to_the_slab_Å": {"Zn1–Rh(s)": [2.61, 2.62, 2.69], "Rh9–Rh(s)": [2.51, 2.6, 2.69], "Cl10–Rh(s)": [2.35], "Cl11–Rh(s)": [2.42, 2.77], "Cl12–Rh(s)": [2.39]}, "own_bonds_Å": {"Zn1–C2": 1.98, "C2–C5": 1.52, "Rh9–Cl10": 2.81, "Rh9–Cl11": 2.36, "Rh9–Cl12": 2.33}, "bader_charge_e": -0.5, "bader_charges_e": {"Zn1": 0.56, "C2": -0.25, "C5": 0.04, "Rh9": 0.35, "Cl10": -0.43, "Cl11": -0.39, "Cl12": -0.38}, "work_function_eV": {"clean": 5.43, "with_it": 5.24}, "d_band_centre_of_the_bonded_atoms_when_clean_eV": -1.77, "largest_move_of_a_slab_atom_Å": 0.11, "wavenumbers_cm-1": "13i 15 34 47 49 59 62 65 68 78 93 128 174 190 205 233 235 237 237 263 475 609 890 923 995 1107 1205 1363 1402 1440 1441 2917 2942 2983 2988 3016", "structure_Å": "Zn1 0.00 0.00 2.13; C2 -0.27 0.32 4.06; H3 -1.30 -0.03 4.26; H4 -0.27 1.42 4.15; C5 0.75 -0.33 4.97; H6 0.75 -1.43 4.88; H7 1.77 0.01 4.75; H8 0.54 -0.09 6.03; Rh9 2.52 -4.78 2.06; Cl10 2.52 -1.99 2.40; Cl11 4.83 -5.19 2.24; Cl12 0.33 -5.52 2.36; Rh(s) -0.09 -1.50 0.00; Rh(s) -1.43 0.83 0.01; Rh(s) 1.30 0.85 0.02; Rh(s) 2.63 -6.21 0.00; Rh(s) 1.29 -3.81 -0.02; Rh(s) 3.96 -3.82 -0.01; Rh(s) 2.63 -1.49 0.11; Rh(s) 5.33 -6.17 0.09; Rh(s) -0.07 -6.16 0.09"}}, "notes": ["Zn(C2H5)Cl* has no energy, as it relaxed to Zn(C2H5)* + Cl*."], "run_times": ["a search for a fragment's poses with the learned potential PET-MAD (72 atoms): 308 s on 16 vCPUs (AMD EPYC).", "a search for a step's saddles with the learned potential PET-MAD (76 atoms): 2,257 s on 16 vCPUs (Intel Xeon).", "rev-vdW-DF2 search for a saddle and its ends in our DFT code, with the learned potential PET-MAD choosing the steps (76 atoms): 863 s on 16 vCPUs (AMD EPYC).", "rev-vdW-DF2 relaxation of a slab in our DFT code (64 atoms): 27 s on 16 vCPUs (AMD EPYC).", "rev-vdW-DF2 single point on a slab in our DFT code, with a search for lower electronic states, 3 runs (64 to 76 atoms): 18 to 515 s each on 16 vCPUs (AMD EPYC).", "r²SCAN+rVV10 single point on a slab in our DFT code, with a search for lower electronic states, 2 runs (64 to 76 atoms): 101 to 152 s each on 16 vCPUs (AMD EPYC).", "optB88-vdW single point on a slab in our DFT code, with a search for lower electronic states, 2 runs (64 to 76 atoms): 40 to 45 s each on 16 vCPUs (AMD EPYC).", "RPBE single point on a slab in our DFT code, with a search for lower electronic states, 2 runs (64 to 76 atoms): 29 to 47 s each on 16 vCPUs (AMD EPYC).", "searches for saddles and their ends with a learned potential, and not DFT (76 atoms): 22 s on one shared H100.", "rev-vdW-DF2 force constants of an adsorbate by finite differences in our DFT code, 2 runs (76 atoms): 606 to 824 s each on 16 vCPUs (AMD EPYC)."]}